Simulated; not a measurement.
{"formula": "CoTi2O5", "space_group": "Cmcm", "property": "band gap and magnetic moments under pressure", "method": {"name": "r²SCAN+U (U = 2.3 eV on Co and 1.4 eV on Ti), from cells of slightly less and more volume with the shape and atoms relaxed, at 0 K", "program": "dft", "known_error": "In our tests of r²SCAN on nine mostly stiff crystals without moments, the gap's dE/d ln V was on average 1.0 eV from the measured one and its dE/dP 7 meV per GPa, though a soft crystal's error per GPa can be many times that, and those tests say nothing of a magnet's slopes."}, "notes": ["The remaining notes are on the crystal's structure and ground state.", "In our tests on oxides, the gap in r²SCAN with a U missed measured ones by 0.5 eV on average, and was about as often too wide as too narrow.", "r²SCAN+U can choose the wrong magnetic order, or give one to a crystal that really has none."], "values": {"gap_slope_with_pressure_meV_per_GPa": -8.4, "gap_slope_with_log_volume_eV": 1.57, "least_direct_gap_slope_with_log_volume_eV": 1.28, "log_moment_slope_with_log_volume": 0.04, "hydrostatic_bulk_modulus_GPa": 187}, "structure": {"cell": {"a": 3.725, "b": 9.754, "c": 10.114}, "sites": [["Co", "4c", 0, 0.1906, 0.25], ["Ti", "8f", 0, 0.1337, 0.5673], ["O", "4c", 0, 0.786, 0.25], ["O", "8f", 0, 0.0466, 0.1114], ["O", "8f", 0, 0.3137, 0.0599]], "relaxed_in": "r²SCAN+U (U = 2.3 eV on Co and 1.4 eV on Ti)", "starting_structure": "a calculated one from the Materials Project"}, "ground_state": {"method": "r²SCAN+U", "program": "dft", "energy_above_hull_meV_per_atom": 0, "band_gap_eV": 2.38, "magnetic_order": "antiferromagnetic"}, "notes_on_the_results": {"notes": ["With 2% less and more volume (steps of 0.02 in ln V), and the shape and atoms relaxed, in the same magnetic order, the pressure changes by +3.89 and −3.58 GPa, which is a bulk modulus of 187 GPa. Each 1% of volume changes a by 0.25%, b by 0.33% and c by 0.43%.", "The r²SCAN+U gap changes by −32 meV when squeezed and by +31 meV when stretched, so dE/d ln V is 1.57 eV and dE/dP is −8.4 meV per GPa.", "The least direct gap changes by −25 meV when squeezed and by +26 meV when stretched, so its dE/d ln V is 1.28 eV and its dE/dP is −6.9 meV per GPa.", "The integral of the spin density's size, which is 0.37 μB per atom, changes by −0.09% when squeezed and by +0.08% when stretched, so d ln m/d ln V is 0.04."]}, "run_times": {"this_property": ["r²SCAN+U relaxation in a fixed cell, 7 runs (32 atoms, 120 k-points, spin-polarised): from 44 s to 98 s (both of those: 2 steps) on 16 vCPUs (AMD EPYC), summing to 8.6 min.", "r²SCAN+U single point with band energies, 3 runs (32 atoms, 120 k-points, spin-polarised): from 42 s (bands at 36 k-points) to 58 s (bands at 79 k-points) on 16 vCPUs (AMD EPYC), summing to 2.5 min.", "Together these used 3.0 vCPU-hours."]}}